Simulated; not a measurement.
{"formula": "BaNb2N4", "space_group": "Cc", "property": "refractive index and optical absorption", "method": {"name": "r²SCAN by independent particles, moved to HSE06's gap, without excitons, local fields, phonons or spin–orbit coupling", "program": "dft", "known_error": "In our tests on 54 crystals with direct gaps over 1.2 eV, it missed the refractive index measured below the gap by 3% on average, while Abbe numbers were about a quarter too high, and absorption near the edge was often only half the measured."}, "notes": ["The onsets share the error of HSE06's gap. In our tests on 150 semiconductors to which it gave 1 to 4 eV, HSE06 missed the measured gap by 0.3 eV on average, and was up to about 1 eV too narrow in ionic ones.", "The remaining notes are on the crystal's structure and ground state.", "The gap in r²SCAN is typically 20 to 30% too narrow, by our tests."], "caution": "The crystal's structure or ground state is in some doubt; see the notes after the results.", "structure": {"cell": {"a": 8.488, "b": 13.974, "c": 6.138, "beta": 131.95}, "sites": [["Ba", "4a", 0, 0.1119, 0], ["Nb", "4a", 0.0862, 0.434, 0.7218], ["Nb", "4a", 0.2708, 0.2239, 0.7625], ["N", "4a", 0.0292, 0.2394, 0.3504], ["N", "4a", 0.197, 0.4816, 0.5495], ["N", "4a", 0.2236, 0.3169, 0.9425], ["N", "4a", 0.2859, 0.0954, 0.912]], "relaxed_in": "r²SCAN", "starting_structure": "a calculated one from the Alexandria database"}, "values": {"refractive_index_at_long_wavelengths": 2.41, "electronic_permittivity": 5.81, "refractive_index_at_589_nm": 2.57, "refractive_index_at_589_nm_by_polarisation": {"at 21° from a": 2.47, "along b": 2.6, "at 63° from c": 2.62}, "birefringence_at_long_wavelengths": 0.135, "birefringence_at_589_nm": 0.149, "abbe_number": 11, "onset_of_direct_absorption_at_1_per_μm_eV": 3.37, "onset_above_band_gap_eV": 0.2, "onset_of_direct_absorption_at_10_per_μm_eV": 3.52, "direct_absorption_at_589_nm_per_μm": 0, "efficiency_of_an_ideal_solar_cell_0.5_μm_thick_by_direct_absorption_percent": 1.8}, "ground_state": {"method": "r²SCAN", "program": "dft", "energy_above_hull_meV_per_atom": 39, "magnetic_order": "none"}, "notes_on_the_results": {"notes": ["Every transition is moved up by 0.68 eV, which makes the least direct gap 3.28 eV, as in HSE06. The band gap in HSE06 is 3.17 eV, and without phonons nothing is absorbed between the two.", "The transition across r²SCAN's least direct gap, at Γ, is forbidden or nearly so: its Kane energy 2|p|²/m is under 0.01 eV. The first transition at that point whose mean Kane energy is 1 eV or more lies 0.55 eV higher.", "Some polarisation reaches 1 per μm at 3.35 eV, and at 3.45 eV all of them do, a spread of 0.10 eV. The first polarisation lies along b and the last at 63° from c, 90° apart.", "Up to 10 eV, the mean ε₂, smoothed by 0.1 eV, has peaks of 7.0 at 4.2 eV and 6.6 at 7.2 eV.", "Sunlight (AM1.5G) offers 1.2 mA/cm² above the band gap of 3.17 eV, of which a film 500 nm thick on a mirror, with no reflection at its front, absorbs 0.7 by direct transitions. With only the radiative loss of a perfect absorber with that gap, a film's efficiency would be 1.8%.", "The remaining notes are on the crystal's structure and ground state.", "The crystal lies 39 meV per atom above another structure of this formula, one from the Materials Project in space group Pa-3."]}, "run_times": {"this_property": ["HSE06 single point with band energies (14 atoms, 45 k-points, bands at 7 k-points): 29 s on 16 vCPUs (AMD EPYC).", "r²SCAN single point with independent-particle optics (14 atoms, 60 k-points, 139 bands, k·p interpolation between the k-points): 79 s on 4 vCPUs (AMD EPYC).", "r²SCAN single point with independent-particle optics (14 atoms, 60 k-points, 1 k-point for the optics, 56 empty bands): 37 s on 4 vCPUs (AMD EPYC).", "Together these used 15 vCPU-minutes."]}}